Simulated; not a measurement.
{"formula": "CrMnCuAu", "space_group": "I-4m2", "property": "Bader charges", "method": {"name": "r²SCAN, with Bader's analysis of the density", "program": "our DFT code", "known_error": "In our tests on over 100 crystals, our DFT code's and VASP's mean charges of an element differed by 0.01 e in the median, and by about 0.3 e at most, in perchlorates, where our DFT code's match a calculation with all the electrons."}, "notes": ["A Bader charge is not an oxidation state: in a salt it's usually smaller, and in an alloy it also counts how the atoms share the space.", "Our own script averages the atoms' charges, and gives any maximum of the density on a bond between two like atoms of a non-metal or metalloid to those atoms.", "Electrons between the atoms, as in an electride, count as an atom's unless the density has a maximum there.", "The values leave out spin–orbit coupling.", "The remaining notes are on the crystal's structure and ground state.", "r²SCAN puts the magnetic metals Cr, Fe and Co too low in energy beside many of their compounds, so one that has been made can seem unstable, most of all where that element is among its competing phases.", "r²SCAN can give a metal moments that are too large, or that the real one lacks, and can choose the wrong order."], "values": {"mean_charges_e": {"Cr": 0.71, "Mn": 0.62, "Cu": -0.17, "Au": -1.15}, "mean_basin_volumes_Å3": {"Cr": 11.9, "Mn": 12.1, "Cu": 13.3, "Au": 20.9}}, "structure": {"cell": {"a": 3.873, "c": 7.759}, "sites": [["Cr", "2a", 0, 0, 0], ["Mn", "2c", 0, 0.5, 0.25], ["Cu", "2d", 0, 0.5, 0.75], ["Au", "2b", 0, 0, 0.5]], "relaxed_in": "r²SCAN", "starting_structure": "a calculated one from the Alexandria database"}, "ground_state": {"method": "r²SCAN", "program": "our DFT code", "energy_above_hull_meV_per_atom": 39, "magnetic_order": "ferrimagnetic"}, "run_times": {"this_property": ["Our DFT code, r²SCAN single point with Bader charges (4 atoms, 3,456 k-points, spin-polarised): 2.2 min on 4 vCPUs (AMD EPYC)."]}}